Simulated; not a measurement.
{"formula": "K4Ru2OCl10", "space_group": "I4/mmm", "property": "doping limits", "method": {"name": "r²SCAN+rVV10 supercells of the charged native defects, at one k-point, corrected for their size, and set against HSE06's band edges", "program": "VASP 6.6.1, with our DFT code for the band edges and the permittivity, and pydefect 0.10.1 for the correction", "known_error": "Where two crystals' limits differed by 0.75 eV or more, the one with the lower value had reached the higher measured carrier density in 26 of 26 p-type pairs, mostly against three oxides, and 36 of 47 n-type ones, and in wide gaps the limits can be too hopeful by 0.7 eV or more."}, "notes": ["A limit is the Fermi level at which the first of these native defects costs nothing, and says nothing of whether a dopant dissolves or is shallow. The growth may be as rich in Cl as the element is at 0 K, and isn't limited by the hot gas."], "caution": "Some of these results are doubtful; see the notes after them.", "structure": {"cell": {"a": 7.055, "c": 16.827}, "sites": [["K", "4c", 0, 0.5, 0], ["K", "4d", 0, 0.5, 0.25], ["Ru", "4e", 0, 0, 0.1059], ["O", "2a", 0, 0, 0], ["Cl", "4e", 0, 0, 0.2436], ["Cl", "16m", 0.2381, 0.2381, 0.114]], "relaxed_in": "r²SCAN+rVV10", "starting_structure": "a calculated one from the Materials Project"}, "values": {"host_band_gap_eV": 1.56, "p_type_limit_above_valence_band_eV": 0.7, "n_type_limit_below_conduction_band_eV": -0.68, "growth_for_these_limits": "the best for each doping", "are_only_lower_bounds": true}, "ground_state": {"method": "r²SCAN+rVV10", "program": "our DFT code", "energy_above_hull_meV_per_atom": 0, "magnetic_order": "none"}, "notes_on_the_results": {"notes": ["The limits are from vacancies of K, Ru, O and Cl; interstitial K, Ru, O and Cl; the antisites K on Ru, K on O, K on Cl, Ru on K, Ru on O, Ru on Cl, O on K, O on Ru, O on Cl, Cl on K, Cl on Ru and Cl on O. Net charges are in brackets, with any spin. The elements' usual charges are no guide here, so each is taken with its electrons paired at growing charges of both signs, up to one that is too great for it, and beyond 4 only as far as its ions' full charges lead. One that involves only K keeps its usual charge, though. Unpaired electrons are tried where one of those states has a level for them. A listed state needn't be the defect's stable one anywhere in the gap, and at a high charge may include carriers that the host traps beside it. A defect that rebuilds its bonds in a way that wasn't calculated may cost less, which would make a limit too hopeful. The supercell has 51 atoms, and its images lie 9.8 Å apart. There, at one mean-value k-point, away from Γ, VASP relaxed 256 defect structures with PBEsol, and then, with r²SCAN+rVV10, each defect's best at each charge that it held. A relaxation stops, often at its first step in the second functional, once it is predicted to gain under 4 meV more in the first or 8 meV in the second, and that gain is counted. One that runs out of steps may have up to 50 meV left. The size correction (after Kumagai and Oba) uses a static permittivity of 6.5 to 8.0 by axis.", "Aligned by the mean electrostatic potential, HSE06's valence-band top lies 0.77 eV below r²SCAN+rVV10's, and its conduction-band bottom 0.08 eV above r²SCAN+rVV10's, whose gap is 0.72 eV with the supercell's settings. The chemical potentials are bounded by the crystal's competing phases, calculated in our DFT code with r²SCAN+rVV10 at 0 K, and by O₂ at 1000 K and 1 bar, with free energies from CODATA and the NIST-JANAF tables. Any lower form of its own formula is ignored.", "p-type limit: 0.70 eV, counted from the valence-band top into the gap. With the Fermi level there, interstitial K (+) costs nothing. This is in the growth that favours p-type doping most, with chemical potentials, counted from the elements at 0 K, of −3.88 eV for K, −1.51 eV for Ru, −1.10 eV for O and −0.77 eV for Cl, in equilibrium with O₂ gas at 1000 K and 1 bar, solid RuO₂ from the Materials Project and solid K₂RuCl₆ from the Materials Project.", "In that growth, with the Fermi level at the valence-band top, the formation energies, in the order in which the donors would pin it, are −0.70 eV for interstitial K (+), −0.44 eV for K on Cl (2+), 0.02 eV for the Cl vacancy (+), 0.40 eV for Ru on K (2+, spin 1/2), 0.40 eV for Cl on O (+, spin 2), 0.84 eV for K on O (2+, spin 1/2), 0.48 eV for K on Cl (+, spin 1/2), 1.62 eV for interstitial Ru (3+, spin 1/2), 1.95 eV for Ru on K (3+), 0.94 eV for interstitial Cl (+), 4.00 eV for Ru on O (4+), 2.05 eV for the O vacancy (2+), 2.35 eV for interstitial Ru (2+), 3.70 eV for Ru on Cl (3+), 1.42 eV for Ru on K (+), 1.43 eV for the O vacancy (+, spin 1/2), 3.43 eV for Ru on O (2+, spin 1), 3.59 eV for Ru on Cl (2+, spin 1/2), 6.17 eV for K on O (3+), 2.85 eV for interstitial Ru (+, spin 1/2), 3.05 eV for O on K (+), 3.08 eV for the Ru vacancy (+, spin 1/2), 4.05 eV for Ru on O (+, spin 1/2), 4.29 eV for Ru on Cl (+) and 5.44 eV for K on O (+). Where a defect costs more at a greater charge, by these energies it never takes that charge with the Fermi level in the gap. For the Ru vacancy (2+) there is only a rough estimate from PBEsol, by which it would pin the Fermi level later. Interstitial K (+) has 8 Cl at 3.19 to 3.23 Å and 4 K at 3.76 Å.", "n-type limit: −0.68 eV, counted from the conduction-band bottom into the gap, and so inside the band. Only with the Fermi level there would interstitial Cl (3−) cost nothing. This is in the growth that favours n-type doping most, with chemical potentials, counted from the elements at 0 K, of −3.38 eV for K, 0.00 eV for Ru, −1.85 eV for O and −1.20 eV for Cl, in equilibrium with elemental Ru, solid KCl from the Materials Project and solid RuO₂ from the Materials Project.", "In that growth, with the Fermi level at the conduction-band bottom, the formation energies, in the order in which the acceptors would pin it, are 2.04 eV for interstitial Cl (3−), 0.95 eV for the K vacancy (−), 1.17 eV for interstitial Cl (−), 1.21 eV for O on Cl (−), 2.59 eV for Cl on K (2−), 1.43 eV for Cl on O (−), 3.01 eV for the O vacancy (2−), 5.66 eV for K on Ru (3−), 6.00 eV for the Ru vacancy (3−, spin 1/2), 4.94 eV for K on Ru (2−, spin 1/2), 7.69 eV for Cl on Ru (3−), 2.69 eV for Cl on K (−, spin 1/2), 8.22 eV for O on K (3−), 8.29 eV for O on Ru (3−, spin 1/2), 5.81 eV for interstitial O (2−), 6.05 eV for the Ru vacancy (2−), 6.51 eV for Cl on Ru (2−, spin 1/2), 3.76 eV for interstitial O (−, spin 1/2), 7.70 eV for O on Ru (2−, spin 1), 4.44 eV for O on K (−), 5.28 eV for K on Ru (−), 7.10 eV for Cl on Ru (−) and 7.63 eV for O on Ru (−, spin 1/2). Where a defect costs more at a greater charge, by these energies it never takes that charge with the Fermi level in the gap. For Ru on K (−) there is only a rough estimate from PBEsol, by which it would pin the Fermi level later. Interstitial Cl (3−) has 4 K at 3.28 Å and 8 Cl at 3.32 to 3.38 Å.", "The Ru vacancy (4+), the Ru vacancy (3+), the O vacancy (4+), the O vacancy (3+), the Cl vacancy (3+), the Cl vacancy (2+), interstitial Ru (4+), interstitial O (2+), interstitial O (+), interstitial Cl (3+), interstitial Cl (2+), K on Ru (+), K on Cl (4+), K on Cl (3+), Ru on O (3+), O on K (3+), O on K (2+), O on Ru (2+), O on Ru (+), O on Cl (+), O on Cl (3+), O on Cl (2+), Cl on K (2+), Cl on K (+), Cl on Ru (+), Cl on O (3+) and Cl on O (2+) are left out, since each doesn't hold that charge here, and takes electrons from the valence band or from distant atoms. The Ru vacancy (4−), the O vacancy (4−), the O vacancy (−), the O vacancy (3−), the Cl vacancy (−), interstitial Ru (2−), interstitial Ru (−), interstitial O (4−), interstitial Cl (2−), K on O (−), K on Cl (2−), K on Cl (−), Ru on K (3−), Ru on K (2−), Ru on O (2−), Ru on O (−), Ru on Cl (−), Ru on Cl (3−), O on K (2−), O on Ru (4−), O on Cl (3−), O on Cl (2−), Cl on K (4−), Cl on K (3−), Cl on O (3−) and Cl on O (2−) are left out, since each doesn't hold that charge here, and gives electrons to the conduction band or to distant atoms. Interstitial O (3−) and Ru on Cl (2−) are left out, since each gave no energy, so a limit may in truth lie deeper in the gap. Whether a defect holds a charge was tested only in PBEsol or r²SCAN, so a state that is left out might be held with the Fermi level between r²SCAN's band edge and HSE06's. Both limits lie beyond r²SCAN's own band edges, so such a state could pin the Fermi level sooner. One of the runs for each of interstitial O (2+), K on O (3+), interstitial O (2−), Ru on K (−), Ru on K (3−), Ru on Cl (−), O on K (3−) and Cl on O (3−) gave no usable energy, so a cheaper form may have been missed. A hole or an electron in a wide orbital that is made of a band's own states is taken to move with that band's edge from r²SCAN to HSE06. The formation energies above include that change, which is 1.53 eV for K on O (3+) and 0.15 eV for interstitial O (2−).", "A self-trapped electron in the perfect crystal, which isn't counted here, costs nothing with the Fermi level 0.37 eV below the conduction-band bottom, so by this method it pins the Fermi level there first.", "The remaining notes are on the crystal's structure and ground state.", "At its size, the gap in r²SCAN+rVV10 is typically 20 to 40% too narrow, by our tests, and can be under half the real one."]}, "run_times": {"this_property": ["Our DFT code, r²SCAN single point, 2 runs (17 atoms): 10 s (32 k-points) and 21 s (147 k-points) on 4 vCPUs (AMD EPYC).", "Our DFT code, r²SCAN single point with band energies (17 atoms, 75 k-points, bands at 36 k-points): 9 s on 16 vCPUs (AMD EPYC).", "Our DFT code, r²SCAN single point with band energies (17 atoms, 75 k-points, bands at 14 k-points): 19 s on 4 vCPUs (AMD EPYC).", "Our DFT code, HSE06 single point with band energies (17 atoms, 32 k-points, bands at 1 k-point): 99 s on 16 vCPUs (AMD EPYC).", "Our DFT code, r²SCAN single point with band energies (17 atoms, 75 k-points, bands at 4 k-points): 17 s on 4 vCPUs (Intel Xeon).", "Our DFT code, r²SCAN DFPT Γ-point phonons, permittivity and Born charges with their ground state (17 atoms, 147 k-points, further k-points of its own for the field's response): 84 s on 16 vCPUs (AMD EPYC).", "pydefect, finite-size charge corrections, 309 runs: 1 to 4 s each on 4 vCPUs, summing to 12 min.", "Its runs, timed or not, include those on the perfect crystal, and any on an element, but not those behind its hull of competing phases."]}}